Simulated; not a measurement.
{"formula": "MgZn6Ga2", "space_group": "Immm", "property": "Bader charges", "method": {"name": "r²SCAN, with Bader's analysis of the density", "program": "our DFT code", "known_error": "In our tests on over 100 crystals, our DFT code's and VASP's mean charges of an element differed by 0.01 e in the median, and by about 0.3 e at most, in perchlorates, where our DFT code's match a calculation with all the electrons."}, "notes": ["Sites are numbered by element in the order of the structure's list, and are given only where an element's atoms differ by 0.05 e or more.", "A Bader charge is not an oxidation state: in a salt it's usually smaller, and in an alloy it also counts how the atoms share the space.", "Our own script averages the atoms' charges, and gives any maximum of the density on a bond between two like atoms of a non-metal or metalloid to those atoms.", "Electrons between the atoms, as in an electride, count as an atom's unless the density has a maximum there."], "structure": {"cell": {"a": 3.063, "b": 7.475, "c": 12.743}, "sites": [["Mg", "2a", 0, 0, 0], ["Zn", "4h", 0, 0.1731, 0.5], ["Zn", "8l", 0, 0.3274, 0.3249], ["Ga", "4j", 0.5, 0, 0.3533]], "relaxed_in": "r²SCAN", "starting_structure": "a calculated one from the Alexandria database"}, "values": {"mean_charges_e": {"Mg": 1.57, "Zn": -0.26, "Ga": -0.01}, "charges_of_unlike_sites_e": {"Zn1": -0.33, "Zn2": -0.22}, "mean_basin_volumes_Å3": {"Mg": 6.5, "Zn": 17.6, "Ga": 17.1}}, "ground_state": {"method": "r²SCAN", "program": "our DFT code", "energy_above_hull_meV_per_atom": 101, "magnetic_order": "none"}, "run_times": {"this_property": ["Our DFT code, r²SCAN single point with Bader charges (9 atoms, 640 k-points): 45 s on 4 vCPUs (AMD EPYC)."]}}